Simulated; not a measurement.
{"property": "adsorption energy", "adsorbate": "HNMe2", "adsorbate_name": "dimethylamine", "adsorbate_formula": "C2H7N", "surface": "bare monoclinic WO₃(001)", "series": ["Adsorption of ammonia and the methylamines on bare monoclinic WO₃(001), changing the number of methyl groups", "Adsorption of HNMe2 on bare oxides, changing the oxide"], "definition": "The energy of the slab with one adsorbate, less those of the relaxed clean slab and the free adsorbate, so that a negative one means binding. It has no zero-point, thermal or spin–orbit term.", "method": "Plane-wave PAW DFT, with a dipole correction and Gaussian smearing of 0.01 eV, extrapolated to none. r²SCAN+rVV10 relaxed the slabs at a cutoff of 570 eV with a shifted 2×2 mesh. rev-vdW-DF2, RPBE-D3, HSE06-D3 and ωB97M-V are self-consistent single points on those structures, at 510 eV (570 for ωB97M-V). D3 is the dftd3 library's, with zero damping for RPBE and Becke–Johnson damping for HSE06. The free adsorbate is in a box, at Γ, relaxed from a conformer that the learned potential OrbMol chose. The DFT code's cutoffs are the middle of a smooth edge, and its single points have its search for lower electronic states. The slab's runs have no spin, and that with the adsorbate was tested for a magnetic state.", "slab": "The slab was cut from the bulk crystal, with 4 layers of octahedra, of which the lowest 2 are held. Half of the outer W keep their upright O. Its back is bare and relaxed. Its cell has 96 O and 32 W, and one adsorbate on one side, which is 0.92 per nm².", "search": "The learned potential PET-MAD with D3 proposed poses from 80 starts and 48 further moves. DFT took a few steps in 6 trials, and went on to relax 2. The search was for the whole molecule, and didn't look for its reactions, whose products may lie much lower. Starts were put in contact, so a barrier may lie between the gas and a structure here.", "known_errors": "Against 25 measured energies of small molecules on bare MgO, TiO₂ and ZnO, r²SCAN+rVV10 passed our check. It missed them by 0.12 eV on average (20% of their mean), always binding too strongly, and changes between like cases by 0.08 eV (23%). The other methods' errors in the energies were 9% in rev-vdW-DF2, 17% in RPBE-D3, 24% in HSE06-D3 and 19% in ωB97M-V. In 76 adsorptions of molecules on silicon and, less often, its oxide and nitride, mostly weak ones, the mean differences from our values corrected to CCSD(T) were 8% (0.05 eV) for r²SCAN+rVV10, 10% for rev-vdW-DF2, 12% for ωB97M-V, 15% for RPBE-D3 and 17% for HSE06-D3. In 70 random cases, two searches that were at least as thorough as this one differed by over 0.05 eV in five (by up to 1.2 eV, or about 50%), and in a sixth only one of them found a minimum with the molecule whole. So a lower structure is missed in a few per cent or more. In 25 cases, 1.3 to 2 times the area moved the energy by 0.02 eV on average (1%), and 0.19 at most. In 27 cases on nine crystalline faces, a slab half as thick again moved it by 0.01 eV on average (1%) and 0.08 at most, but on rutile TiO₂(110) the thickness moved it by up to 0.3 eV (12%).", "notes": ["The crystal's relaxed lattice is up to 2.5% from the measured one (Acta Cryst. B 25, 1420), and the slab's W planes lie 3 to 4% further apart than in that relaxed crystal."], "adsorption_energy_eV": {"r²SCAN+rVV10": -1.66, "rev-vdW-DF2": -1.41, "RPBE-D3": -1.31, "HSE06-D3": -1.44, "ωB97M-V": -1.67}, "agreement": "The 5 functionals agree on the sign. They span 0.36 eV, or 22% of r²SCAN+rVV10's value.", "log10_of_the_desorption_rate_per_s": {"about": "Only an estimate, which takes the binding energy for the barrier. Its prefactor of 1e16 per second is assumed, and could be off by two or three powers of ten. Each 0.1 eV of error in the energy is about another, and r²SCAN+rVV10 mostly binds too strongly, so the true rate is probably higher, and may lie outside the range. A reaction may come first.", "150 °C": {"r²SCAN+rVV10": -4, "range_over_the_functionals": [-4, 0]}, "300 °C": {"r²SCAN+rVV10": 1, "range_over_the_functionals": [1, 4]}}, "in_r²SCAN+rVV10": {"geometry": {"about": "A bond here is a distance within 0.4 Å of the sum of two covalent radii, or 0.3 Å with H.", "binding": "Its N is bonded to 1 W of the surface.", "bonds_to_the_surface": {"adsorbate N (which had bonds to 2 C and 1 H) to surface W (which had bonds to 5 O)": {"ang": [2.39], "bond_index_ICOBI": [0.3]}}, "height_of_its_lowest_N_over_the_outermost_O_ang": 0.08, "its_most_changed_bonds_free_and_adsorbed_ang": {"C–N": [[1.452, 1.48], [1.452, 1.478]], "C–H": [[1.103, 1.092], [1.103, 1.093], [1.09, 1.085], [1.092, 1.087]]}, "angles_free_and_adsorbed_deg": {"at its bonded N": [[109.4, 109.4, 112.1], [106.8, 107.5, 108.5]]}, "largest_move_in_the_slab_but_for_H_ang": {"O": 0.13}, "shortest_distance_to_its_periodic_images_ang": 6.22}, "parts_of_the_energy_eV": {"straining_the_slab": 0.27, "straining_the_adsorbate": 0.07, "between_its_periodic_images_without_the_slab": 0.0, "joining_the_two_in_those_shapes": -2.0}, "rVV10's_term_within_the_whole_eV": -0.39, "bader_charges_e": {"net_on_the_adsorbate's_atoms": 0.15, "at_its_closest_bonds_before_and_after": {"adsorbate N (which had bonds to 2 C and 1 H)": [-1.03, -1.09], "surface W (which had bonds to 5 O)": [3.13, 3.15]}}, "dipole_of_the_free_adsorbate_debye": 0.97, "shift_of_the_vacuum_level_on_adsorption_eV": -0.74, "other_relaxed_structures": [{"binding": "Its N is bonded to 1 W of the surface.", "closest_bonds": ["adsorbate N (which had bonds to 2 C and 1 H) to surface W (which had bonds to 5 O), 2.40 Å"], "energy_from_the_same_zero_eV": -1.54}], "structure": {"about": "In Å, from the slab's nearest atom, with z along the outward normal.", "cell_ang": [[10.416, 0.0, 0.0], [-0.042, 10.416, 0.0], [0.0, 0.0, 37.0]], "adsorbate": ["C -2.54 1.55 0.80", "N -2.03 2.72 0.05", "C -2.45 3.95 0.76", "H -2.27 0.63 0.30", "H -2.12 1.53 1.81", "H -3.62 1.62 0.86", "H -1.01 2.68 0.08", "H -2.16 4.83 0.20", "H -1.98 3.99 1.75", "H -3.53 3.94 0.87"], "nearest_atoms_of_the_slab": ["O 0.00 0.00 0.00", "W -2.42 2.68 -2.31", "O -5.34 5.21 -0.03", "O 0.31 4.81 -0.05", "O -4.98 -0.36 -0.05", "O -3.58 4.08 -1.86", "O -0.95 3.80 -2.27", "O -3.82 1.46 -1.75", "O -1.25 6.37 -1.75", "O -1.25 1.16 -2.14", "W 0.32 5.18 -1.70", "O -3.83 6.74 -1.74", "W 0.21 0.08 -1.68", "O 1.39 1.55 -1.75", "W -5.05 5.30 -1.70", "O -3.47 -1.19 -2.18", "W -4.91 -0.04 -1.71", "O -0.89 -1.48 -2.17", "O 1.72 4.04 -2.24"]}}, "orbital_levels_from_the_vacuum_eV": {"about": "A thin slab's edges differ from a thick crystal's, and may be those of either face. An empty level within 1.2 eV of the vacuum is left out.", "r²SCAN+rVV10": {"clean_slab_over_the_whole_zone": {"highest_filled": -8.24, "lowest_empty": -6.9}, "free_adsorbate": {"highest_filled": -5.28}, "clean_slab_on_the_mesh": {"highest_filled": -8.37, "lowest_empty": -6.31}, "with_the_adsorbate_on_the_mesh": {"highest_filled": -7.64, "lowest_empty": -5.58, "shares_of_those_on_the_adsorbate": [0.05, 0.0]}}, "HSE06": {"clean_slab_over_the_whole_zone": {"highest_filled": -8.99, "lowest_empty": -6.78}, "free_adsorbate": {"highest_filled": -6.07}, "clean_slab_on_the_mesh": {"highest_filled": -9.12, "lowest_empty": -6.17}, "with_the_adsorbate_on_the_mesh": {"highest_filled": -8.36, "lowest_empty": -5.43, "shares_of_those_on_the_adsorbate": [0.66, 0.0]}}}, "runs_below": "They are those on the slab with its adsorbate, and any that ran out of memory. The references' had like inputs, and are left out with their warnings. The first steps were stopped after six on purpose, which the DFT code can call a failure.", "run_times": ["search for poses with the learned potential PET-MAD-S 1.6.0 and D3 (138 atoms): 1,312 s on 16 vCPUs (Intel Xeon).", "r²SCAN+rVV10 first steps from several poses in the DFT code, 2 runs (138 atoms): 570 to 2,702 s each on 8 vCPUs (AMD EPYC, Intel Xeon).", "r²SCAN+rVV10 relaxation, 2 runs (138 atoms): 676 to 711 s each on 8 vCPUs (Intel Xeon).", "r²SCAN+rVV10 single point, 2 runs (138 atoms): 632 to 973 s each on 16 vCPUs (Intel Xeon).", "rev-vdW-DF2 and RPBE single points (138 atoms): 128 s on 8 vCPUs (AMD EPYC).", "HSE06 single point (138 atoms): 1,484 s on 16 vCPUs (AMD EPYC).", "run in the DFT code that needed more memory: 3,668 s on 16 vCPUs (Intel Xeon).", "ωB97M-V single point (138 atoms): 3,529 s on 32 vCPUs (Intel Xeon)."]}